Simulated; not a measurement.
{"formula": "Sr3CoPtO6", "space_group": "C2/c", "property": "orbital make-up of the electronic states", "method": {"name": "r²SCAN+U (U = 2.3 eV on Co), with Löwdin's projections of the states", "program": "our DFT code", "known_error": "In our tests on eleven compounds of Cr to Ni, VASP's U, which acts on other orbitals than our DFT code's, gave the d states 1 to 9 points more of the valence edge, in one made the lowest empty state another band's, and moved the d states' centre up by up to 0.4 eV and the anion's p down by up to 0.6 in the five where those were compared, while another choice of orbitals often changes a share by 10 to 60% of itself."}, "notes": ["Our DFT code projects the states on free atoms' orbitals, made orthogonal by Löwdin's method, and our own script averages over energy, so counts and shares are approximate.", "A shell's centre is the mean energy of the middle 80% of its filled states, over all its element's atoms, and its marks are the means around their 10% and 90% points. Its count includes its share of the bonds, so a formally empty shell has one too.", "What a shell has below the lowest energy that is counted, as in the 2s bands of N, O and F, is left out, so its count can be short.", "Energies are from the valence-band top, and states are counted down to −12 eV. A shell may have gaps between its marks, so its centre is a mean and needn't be a level. Weight in a distant band can pull a mark far out, and the centre too.", "The U lowers the filled states of the shell that it acts on and raises the empty ones, so these figures depend on its size.", "The shares of the highest filled and the lowest empty state are means over any states that are degenerate with them. Those within 0.3 eV can differ, since a flatter band nearby can outweigh that state.", "The rest of the states lies in shells that aren't named, such as most elements' outer s, or in no orbital, as between the atoms. Most metals' empty p shells aren't projected on, so their neighbours' counts and shares take in part of that weight.", "The empty d shell of Sr is projected on for the shares, and not for the counts.", "The d shell of Sr is wide enough to take in part of the neighbours' states, so its weight in the filled states can be too high.", "These states are calculated without spin–orbit coupling, which would split Pt 5d.", "The remaining notes are on the crystal's structure and ground state.", "In our tests on oxides, the gap in r²SCAN with a U missed measured ones by 0.5 eV on average, and was about as often too wide as too narrow.", "r²SCAN+U can choose the wrong magnetic order, or give one to a crystal that really has none.", "With a U, an order of the d orbitals can distort a crystal far more than it really does."], "caution": "The crystal's structure or ground state is in some doubt; see the notes after the results.", "values": {"filled_shells": {"Co 3d": {"electrons_per_atom": 7.2, "centre_eV": -3.11, "lower_mark_eV": -5.3, "upper_mark_eV": -0.8}, "Pt 5d": {"electrons_per_atom": 7.6, "centre_eV": -3.91, "lower_mark_eV": -5.9, "upper_mark_eV": -0.5}, "O 2p": {"electrons_per_atom": 5.2, "centre_eV": -2.87, "lower_mark_eV": -5.6, "upper_mark_eV": -0.9}}, "shares_within_0.3_eV_of_the_valence_band_top_percent": {"O 2p": 57, "Pt 5d": 30, "Co 3d": 8, "Sr 4d": 2, "the rest": 3}, "shares_within_0.3_eV_of_the_conduction_band_bottom_percent": {"Pt 5d": 35, "O 2p": 31, "Co 3d": 19, "Sr 4d": 7, "the rest": 8}, "shares_of_the_highest_filled_state_percent": {"O 2p": 61, "Pt 5d": 29, "Co 3d": 7, "Sr 4d": 1, "the rest": 2}, "shares_of_the_lowest_empty_state_percent": {"Co 3d": 43, "Pt 5d": 21, "O 2p": 18, "Sr 4d": 13, "the rest": 5}, "other_spins_edge_below_the_valence_band_top_eV": 0.21, "other_spins_edge_above_the_conduction_band_bottom_eV": 0.14, "top_and_bottom_have_opposite_spins": true}, "structure": {"cell": {"a": 9.334, "b": 9.603, "c": 6.679, "beta": 92.2}, "sites": [["Sr", "4e", 0, 0.1129, 0.25], ["Sr", "8f", 0.1836, 0.4312, 0.3859], ["Co", "4e", 0, 0.746, 0.25], ["Pt", "4c", 0.25, 0.25, 0], ["O", "8f", 0.0589, 0.3453, 0.0355], ["O", "8f", 0.1269, 0.0873, 0.9058], ["O", "8f", 0.2234, 0.3158, 0.7131]], "relaxed_in": "r²SCAN+U (U = 2.3 eV on Co)", "starting_structure": "a calculated one from the Materials Cloud three-dimensional crystals database, as copied in the data set Massive Atomic Diversity"}, "ground_state": {"method": "r²SCAN+U", "program": "our DFT code", "energy_above_hull_meV_per_atom": 0, "magnetic_order": "ferromagnetic", "kind_of_order_is_decided_in_this_method": false}, "notes_on_the_results": {"notes": ["The remaining notes are on the crystal's structure and ground state.", "The crystal's relaxation began in space group R-3c with 22 atoms in the primitive cell, and didn't keep that symmetry.", "The magnetic order is undecided, since the lowest states are too close to rank with confidence.", "The gap depends on the order: in r²SCAN+U and on the same k-points, another state, with opposed spins and no net moment, has a gap that is 0.17 eV wider.", "The electrons with a U may settle in several states, and this is the lowest that a search found in this cell."]}, "run_times": {"this_property": ["Our DFT code, r²SCAN+U single point with density of states, 2 runs (22 atoms, 4×4×4 k-mesh, 9×9×9 k-mesh for the density of states, spin-polarised): 86 s to 1.7 min each on 16 vCPUs (AMD EPYC).", "Of these, the runs added for the analysis of the shells (methods run: r²SCAN+U) used 27 vCPU-minutes.", "Of these, the runs added for the analysis of the band edges (methods run: r²SCAN+U) used 23 vCPU-minutes.", "A calculation may also rest on runs that weren't added for it."]}}